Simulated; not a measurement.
{"formula": "Sr3Ag2Au9", "space_group": "Immm", "property": "plasma frequency and Fermi velocity", "method": {"name": "r²SCAN", "program": "The DFT code and BoltzTraP2 26.3.1", "known_error": "In our tests on 28 metals, its plasma frequencies missed the measured ones by 13% in the median and were mostly too high, most of all in the magnets Fe and FeSn, at 1.7 and 2.6 times the measured."}, "notes": ["BoltzTraP2 interpolated the bands from 5940 irreducible k-points. The sums over the Fermi surface are at 300 K, without spin–orbit coupling. The plasma frequency is Drude's, unscreened. All electrons are taken to have one mean free path λ, which isn't calculated. Correlations that make electrons heavier are left out."], "values": {"plasma_frequency_eV": 3.98, "rms_fermi_velocity_1e5_m_per_s": 7.19, "resistivity_times_mean_free_path_1e-16_ohm_m2": 24.0, "lowest_plasma_frequency_eV": 3.45, "highest_plasma_frequency_eV": 4.86, "resistivity_times_mean_free_path_along_best_axis_1e-16_ohm_m2": 16.4, "resistivity_times_mean_free_path_along_worst_axis_1e-16_ohm_m2": 33.8}, "structure": {"cell": {"a": 4.602, "b": 9.923, "c": 13.71}, "sites": [["Sr", "2a", 0, 0, 0], ["Sr", "4i", 0, 0, 0.2975], ["Ag", "4h", 0, 0.1854, 0.5], ["Au", "2d", 0.5, 0, 0.5], ["Au", "8l", 0, 0.2809, 0.1259], ["Au", "8l", 0, 0.3627, 0.3357]], "relaxed_in": "r²SCAN", "starting_structure": "a calculated one from the Alexandria database"}, "ground_state": {"method": "r²SCAN", "program": "dft", "energy_above_hull_meV_per_atom": 11, "magnetic_order": "none"}, "notes_on_the_results": {"notes": ["The plasma frequency is 4.86 eV along a, 3.47 along b and 3.45 along c, with a root mean square of 3.98. On their own k-mesh, these sums have 0.26 states per eV and atom at the Fermi level.", "The resistivity times λ is 16.4 × 10⁻¹⁶ Ω m² along a, 29.0 along b and 33.8 along c, with a harmonic mean of 24.0."]}, "run_times": {"this_property": ["r²SCAN single point with band energies, 21 runs (14 atoms, 135 k-points): from 15 s (bands at 120 k-points) to 87 s (bands at 742 k-points) on 16 vCPUs, summing to 21 min.", "BoltzTraP2, band interpolation and Boltzmann transport, 5 runs (14 atoms): from 5 s (5 bands, 54 irreducible k-points) to 25 s (6 bands, 2,022 irreducible k-points) on 4 vCPUs (AMD EPYC), summing to 51 s.", "BoltzTraP2, band interpolation and Boltzmann transport (14 atoms, 6 bands, 5,940 irreducible k-points): 2.2 min on 32 vCPUs (AMD EPYC).", "Together these used 6.8 vCPU-hours."]}}